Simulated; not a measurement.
{"layers_of": "RuCp", "formula": "RuC5H5", "series": "Only the coverage changes.", "abbreviations": {"Cp": "cyclopentadienyl, C5H5"}, "face": "Ru(10-15)", "about": "Part of a network of reactions for the thermal atomic layer deposition of Ru on itself. The slab was cut from the crystal at rev-vdW-DF2's lattice (a = 2.711, c = 4.276 Å), and is 7.2 Å thick, with its lowest 50% of atoms held. It has narrow (0001) terraces, between steps of both close-packed sorts. In rev-vdW-DF2's tests of this slab with Cl, CO and an adatom, a finer k-mesh than the energies' moved an energy of adsorption by up to 0.01 eV (0.6%), a wider cell (where the site was the same) by 0.01 eV (0.6%), and more held layers by 0.13 eV (7.0%), where the percentages are of those energies' mean size.", "method": "Plane-wave PAW DFT in our DFT code. rev-vdW-DF2 made the structures and vibrations, from starts that learned potentials proposed, and r²SCAN+rVV10, optB88-vdW and RPBE are single points on those structures. optB88-vdW is close kin to rev-vdW-DF2, so their agreement shows little. RPBE has no dispersion, so it binds large fragments too weakly, to the slab and to each other. A star marks what is adsorbed. Energies are electronic, with no zero-point energy unless they say so. PET-MAD ran with D3 dispersion. The slab is Ru80, with its lowest 40 atoms held, in a cell of 1.35 nm² by 27.5 Å, with a dipole correction. Its k-mesh is 2×2 shifted for structures and 3×3 for energies, which are extrapolated from a Gaussian smearing of 0.2 eV. Each energy had a search for lower electronic states. rev-vdW-DF2's also tested for a magnet, and the other methods have spin only where it found one. Each layer is the lowest that was found with every copy whole and touching the slab, and with no atom of the slab over about 1.8 Å from its site. It has to repeat with the cell, so an order that doesn't fit is missed. Copies may not come within bonding distance, of about 1.25 single bonds, except by metal, Si or B atoms, or as bare P. Nothing here tests a layer against breaking up, or against a compound of the film. The cell holds only a few copies, and some counts can't pack evenly in it. So where the binding jumps, and by how much, depends on the cell as well as on the ligand. ", "known_errors": ["Against 9 binding energies of H, O and small molecules on Ru, Rh and Ir, derived from measurements, the mean absolute error was 0.33 eV (29% of the mean size) in rev-vdW-DF2, 0.49 (43%) in r²SCAN+rVV10, 0.33 (29%) in optB88-vdW and 0.29 (25%) in RPBE. In rev-vdW-DF2, all of them were too strong. RPBE's error is mostly that of NH₃ and two alkanes, which it binds too weakly or not at all. In rev-vdW-DF2, 7 differences between them of over 0.2 eV (0.61 on average) were 25% off, and 100% had the right sign. So rev-vdW-DF2 missed our pass mark (0.2 eV and 25%, with differences under 50% off and 85% right in sign). Trends between faces are barely tested. No measured case had a halogen, a precursor or a large ligand, or was on Mo or a compound.", "Against the 7 densest layers seen in vacuum on Ru and Rh, the mean absolute error was 0.10 of a layer (17% of the mean size) in rev-vdW-DF2, 0.14 (23%) in r²SCAN+rVV10, 0.10 (17%) in optB88-vdW and 0.08 (14%) in RPBE. Ours end where one more molecule binds by under 30 kT, partly at assumed temperatures, and Cl's and Br's were 56% and 31% too dense in rev-vdW-DF2, though slow sticking may limit the measured ones. Against 2 measured falls of binding with coverage on Ru, the mean absolute error was 0.18 eV (41% of the mean size) in rev-vdW-DF2, 0.15 (34%) in r²SCAN+rVV10, 0.18 (40%) in optB88-vdW and 0.07 (16%) in RPBE. So rev-vdW-DF2 met our pass mark (20% in the layers, and 0.2 eV and 50% in the falls). No measured case was of a large ligand, or on Mo or a compound.", "For 42 random fragments and faces, a search twice as long from another seed differed by 0.010 eV a copy on average over 216 counts (4% of their mean change with coverage), and 0.24 at worst, where no atom of the slab had moved by over 0.8 Å. Where one had, it was 0.037 eV a copy on average over 69 counts (11% of their mean change with coverage), and 0.23 at worst.", "In 54 random cases with no spin in the narrower cells, VASP's r²SCAN+rVV10 gave the changes in a copy's mean energy with coverage within 0.011 eV of this program's on average (2.4% of their mean size), and 0.05 eV at worst."], "search": "At each count the learned potential PET-MAD began 64 to 96 relaxations, of ordered and random arrangements and of changes to the lowest. Another learned potential also ranked the lowest, with short anneals. DFT relaxed up to 4 of each count, and a lower one may exist.", "reaction": "Ru(solid) + 5 CH4(g) → Ru(Cp)* + 7.5 H2(g)", "how_to_read": "A further copy's energy is the mean for those added since the row before. Structures have z from the clean slab's highest atom, and leave out H. Distances between copies leave out H.", "clean_face_in_rev-vdW-DF2": {"sides_Å": [[12.57, 0.0], [-1.17, 10.78]], "repeats_of_its_smallest_cell": 4, "work_function_eV": 4.87, "highest_atoms_Å": "Ru 11.09 9.38 -2.29; Ru 11.38 6.69 -2.30; Ru 11.67 3.99 -2.30; Ru 11.97 1.30 -2.30; Ru 3.05 8.51 -1.58; Ru 3.34 5.82 -1.58; Ru 3.63 3.12 -1.58; Ru 3.93 0.43 -1.58; Ru 9.04 7.80 -1.49; Ru 9.34 5.10 -1.49; Ru 9.63 2.41 -1.49; Ru 8.75 10.49 -1.49; Ru 0.99 6.92 -0.91; Ru 1.29 4.23 -0.91; Ru 1.58 1.53 -0.91; Ru 0.70 9.62 -0.91; Ru 6.67 8.90 -0.76; Ru 6.97 6.21 -0.76; Ru 7.26 3.52 -0.76; Ru 7.55 0.82 -0.76; Ru 11.30 8.04 -0.15; Ru 11.60 5.35 -0.15; Ru 11.89 2.65 -0.15; Ru 11.01 10.74 -0.15; Ru 4.74 7.33 0.00; Ru 5.03 4.64 0.00; Ru 5.32 1.94 0.00; Ru 4.44 10.03 0.00"}, "layers": [{"copies": 1, "per_nm²": 0.7, "each_further_copy_eV": {"rev-vdW-DF2": 3.85, "r²SCAN+rVV10": 4.29, "optB88-vdW": 3.85, "RPBE": 5.29, "range": "1.44 eV, 33% of their mean size (0.44 eV without RPBE)", "signs": "agree"}, "in_rev-vdW-DF2": {"copies_by_their_bonds": {"Ru to 5 Ru": 1}, "bonds_to_the_slab_Å": {"Ru–Ru": "2.58 to 2.71"}, "mean_bader_charge_e": 0.09, "work_function_eV": 4.36, "largest_move_of_a_slab_atom_Å": 0.06, "structure_Å": "Ru 9.28 6.46 0.68; C 7.94 6.27 2.49; C 8.59 7.55 2.53; C 10.00 7.32 2.64; C 10.22 5.90 2.65; C 8.94 5.25 2.56"}}, {"copies": 2, "per_nm²": 1.5, "each_further_copy_eV": {"rev-vdW-DF2": 4.12, "r²SCAN+rVV10": 4.54, "optB88-vdW": 4.11, "RPBE": 5.89, "range": "1.78 eV, 38% of their mean size (0.43 eV without RPBE)", "signs": "agree"}, "mean_of_all_copies_eV": {"rev-vdW-DF2": 3.98, "r²SCAN+rVV10": 4.42, "optB88-vdW": 3.98, "RPBE": 5.59}, "in_rev-vdW-DF2": {"copies_by_their_bonds": {"Ru to 5 Ru": 2}, "bonds_to_the_slab_Å": {"Ru–Ru": "2.57 to 2.72"}, "to_the_nearest_other_copy_Å": "3.36", "mean_bader_charge_e": 0.01, "work_function_eV": 4.07, "largest_move_of_a_slab_atom_Å": 0.07, "structure_Å": "Ru 9.87 1.06 0.71; C 10.47 0.55 2.83; C 10.89 1.89 2.54; C 9.72 2.68 2.28; C 8.58 1.82 2.41; C 9.05 0.51 2.74; Ru 9.26 6.43 0.70; C 10.06 6.21 2.79; C 10.13 7.59 2.40; C 8.79 8.05 2.17; C 7.90 6.97 2.43; C 8.68 5.83 2.81"}}, {"copies": 3, "per_nm²": 2.2, "each_further_copy_eV": {"rev-vdW-DF2": 4.15, "r²SCAN+rVV10": 4.69, "optB88-vdW": 4.12, "RPBE": 5.73, "range": "1.61 eV, 34% of their mean size (0.57 eV without RPBE)", "signs": "agree"}, "mean_of_all_copies_eV": {"rev-vdW-DF2": 4.04, "r²SCAN+rVV10": 4.51, "optB88-vdW": 4.03, "RPBE": 5.64}, "in_rev-vdW-DF2": {"copies_by_their_bonds": {"Ru to 5 Ru": 3}, "bonds_to_the_slab_Å": {"Ru–Ru": "2.54 to 2.74"}, "to_the_nearest_other_copy_Å": "3.35 to 3.90", "mean_bader_charge_e": -0.01, "work_function_eV": 3.87, "largest_move_of_a_slab_atom_Å": 0.08, "structure_Å": "Ru 2.92 3.05 0.81; C 1.54 2.92 2.59; C 2.46 1.82 2.63; C 3.78 2.36 2.77; C 3.68 3.79 2.79; C 2.29 4.14 2.66; Ru 9.27 6.49 0.71; C 7.97 5.72 2.40; C 8.51 6.98 2.80; C 9.94 6.86 2.84; C 10.27 5.51 2.47; C 9.05 4.82 2.19; Ru 9.90 1.07 0.74; C 8.77 -0.01 2.39; C 8.83 1.39 2.71; C 10.20 1.75 2.89; C 10.99 0.58 2.66; C 10.11 -0.50 2.35"}}, {"copies": 4, "per_nm²": 3.0, "each_further_copy_eV": {"rev-vdW-DF2": 4.36, "r²SCAN+rVV10": 4.88, "optB88-vdW": 4.3, "RPBE": 6.23, "range": "1.93 eV, 39% of their mean size (0.58 eV without RPBE)", "signs": "agree"}, "mean_of_all_copies_eV": {"rev-vdW-DF2": 4.12, "r²SCAN+rVV10": 4.6, "optB88-vdW": 4.1, "RPBE": 5.79}, "in_rev-vdW-DF2": {"copies_by_their_bonds": {"Ru to 5 Ru": 4}, "bonds_to_the_slab_Å": {"Ru–Ru": "2.55 to 2.75"}, "to_the_nearest_other_copy_Å": "3.33", "mean_bader_charge_e": -0.04, "work_function_eV": 3.8, "largest_move_of_a_slab_atom_Å": 0.1, "structure_Å": "Ru 9.92 1.08 0.75; C 8.67 1.18 2.63; C 8.93 -0.20 2.33; C 10.33 -0.41 2.41; C 10.95 0.83 2.77; C 9.92 1.81 2.93; Ru 2.39 8.46 0.85; C 2.80 7.73 2.97; C 1.39 7.85 2.82; C 1.08 9.22 2.53; C 2.31 9.95 2.49; C 3.38 9.03 2.78; Ru 2.92 3.02 0.83; C 1.43 3.35 2.51; C 2.26 2.25 2.88; C 3.61 2.71 2.96; C 3.62 4.11 2.65; C 2.27 4.50 2.34; Ru 9.30 6.49 0.73; C 8.81 4.87 2.22; C 7.85 5.91 2.39; C 8.54 7.10 2.79; C 9.93 6.79 2.88; C 10.10 5.41 2.54"}}, {"copies": 5, "per_nm²": 3.7, "each_further_copy_eV": {"rev-vdW-DF2": 7.11, "r²SCAN+rVV10": 7.7, "optB88-vdW": 7.02, "RPBE": 9.23, "range": "2.21 eV, 28% of their mean size (0.68 eV without RPBE)", "signs": "agree"}, "mean_of_all_copies_eV": {"rev-vdW-DF2": 4.72, "r²SCAN+rVV10": 5.22, "optB88-vdW": 4.68, "RPBE": 6.47}, "in_rev-vdW-DF2": {"copies_by_their_bonds": {"Ru to 3 Ru": 2, "C to 1 Ru; Ru to 5 Ru": 1, "C to 1 Ru (×3); Ru to 5 Ru": 1, "Ru to 5 Ru": 1}, "bonds_to_the_slab_Å": {"C–Ru": "2.18 to 2.41", "Ru–Ru": "2.40 to 2.96"}, "to_the_nearest_other_copy_Å": "2.51 to 3.32", "contacts_of_bonding_length_between_copies": {"Ru–Ru": 1}, "mean_bader_charge_e": -0.1, "work_function_eV": 3.74, "largest_move_of_a_slab_atom_Å": 0.18, "structure_Å": "Ru 6.78 5.17 1.34; C 8.75 5.75 2.25; C 7.72 6.29 3.06; C 6.95 5.20 3.60; C 7.50 3.99 3.10; C 8.61 4.33 2.24; Ru 8.69 11.86 0.74; C 9.95 12.06 2.63; C 10.06 10.72 2.08; C 8.76 10.12 2.15; C 7.87 11.07 2.73; C 8.61 12.25 3.03; Ru 2.35 8.30 0.84; C 4.80 7.77 2.26; C 5.42 9.06 1.98; C 4.47 10.11 2.23; C 3.22 9.46 2.63; C 3.44 8.05 2.70; Ru 12.71 7.46 1.69; C 11.60 6.34 3.33; C 12.95 6.48 3.80; C 13.21 7.86 3.96; C 12.05 8.59 3.58; C 11.04 7.65 3.22; Ru 2.98 3.03 0.85; C 1.47 3.37 2.48; C 1.97 2.04 2.64; C 3.37 2.12 2.89; C 3.74 3.50 2.90; C 2.57 4.28 2.61"}}, {"copies": 6, "per_nm²": 4.4, "each_further_copy_eV": {"rev-vdW-DF2": 7.33, "r²SCAN+rVV10": 8.01, "optB88-vdW": 7.19, "RPBE": 9.22, "range": "2.03 eV, 26% of their mean size (0.82 eV without RPBE)", "signs": "agree"}, "mean_of_all_copies_eV": {"rev-vdW-DF2": 5.15, "r²SCAN+rVV10": 5.68, "optB88-vdW": 5.1, "RPBE": 6.93}, "in_rev-vdW-DF2": {"copies_by_their_bonds": {"Ru to 5 Ru": 2, "C to 1 Ru; Ru to 5 Ru": 2, "Ru to 1 Ru": 1, "Ru to 3 Ru": 1}, "bonds_to_the_slab_Å": {"C–Ru": "2.40 to 2.42", "Ru–Ru": "2.34 to 2.82"}, "to_the_nearest_other_copy_Å": "2.18 to 3.29", "contacts_of_bonding_length_between_copies": {"C–Ru": 2, "Ru–Ru": 2}, "mean_bader_charge_e": -0.07, "work_function_eV": 3.83, "largest_move_of_a_slab_atom_Å": 0.16, "structure_Å": "Ru 2.33 8.36 0.85; C 2.85 9.24 2.83; C 1.63 9.82 2.35; C 0.65 8.78 2.33; C 1.27 7.57 2.74; C 2.63 7.85 3.05; Ru 9.21 6.50 0.80; C 8.49 5.39 2.59; C 8.97 6.66 3.05; C 10.36 6.74 2.76; C 10.76 5.50 2.13; C 9.57 4.67 2.02; Ru 9.94 1.08 0.73; C 9.32 0.16 2.72; C 9.77 1.49 2.99; C 11.14 1.58 2.61; C 11.55 0.27 2.14; C 10.41 -0.60 2.23; Ru 4.76 2.60 2.66; C 5.70 2.39 4.71; C 5.55 1.11 4.10; C 6.36 1.09 2.92; C 6.94 2.39 2.77; C 6.54 3.19 3.90; Ru 2.93 2.94 0.85; C 2.47 4.53 2.38; C 1.40 3.58 2.25; C 1.81 2.41 2.95; C 2.92 2.74 3.82; C 3.35 4.07 3.46; Ru 6.87 7.73 1.29; C 5.95 8.03 3.32; C 5.71 6.66 3.73; C 6.19 6.49 5.01; C 6.69 7.75 5.48; C 6.54 8.69 4.48"}}, {"copies": 7, "per_nm²": 5.2, "each_further_copy_eV": {"rev-vdW-DF2": 7.53, "r²SCAN+rVV10": 8.22, "optB88-vdW": 7.51, "RPBE": 10.0, "range": "2.49 eV, 30% of their mean size (0.71 eV without RPBE)", "signs": "agree"}, "mean_of_all_copies_eV": {"rev-vdW-DF2": 5.49, "r²SCAN+rVV10": 6.05, "optB88-vdW": 5.44, "RPBE": 7.37}, "in_rev-vdW-DF2": {"copies_by_their_bonds": {"Ru to 3 Ru": 3, "C to 1 Ru (×2); Ru to 5 Ru": 1, "Ru to 2 Ru": 1, "Ru to 5 Ru": 1, "C to 1 Ru; C to 2 Ru; H to 1 Ru; Ru to 5 Ru": 1}, "bonds_to_the_slab_Å": {"C–Ru": "2.15 to 2.50", "H–Ru": "1.88", "Ru–Ru": "2.54 to 3.00"}, "to_the_nearest_other_copy_Å": "2.13 to 3.01", "contacts_of_bonding_length_between_copies": {"Ru–Ru": 4, "C–Ru": 3}, "mean_bader_charge_e": -0.1, "work_function_eV": 4.04, "largest_move_of_a_slab_atom_Å": 0.14, "structure_Å": "Ru 2.48 5.78 0.81; C 3.45 4.09 2.01; C 4.90 4.14 2.15; C 5.18 5.12 3.20; C 4.00 5.66 3.64; C 2.90 5.08 2.90; Ru 6.38 9.90 1.83; C 7.35 9.44 3.80; C 7.76 8.48 2.82; C 8.48 9.16 1.80; C 8.46 10.57 2.12; C 7.79 10.72 3.37; Ru 0.98 1.19 1.61; C -0.65 1.88 2.97; C 0.46 2.79 3.05; C 1.53 2.10 3.68; C 1.10 0.77 3.94; C -0.24 0.63 3.50; Ru 0.26 6.78 1.63; C -1.14 7.98 3.10; C 0.17 8.54 2.95; C 1.10 7.65 3.58; C 0.35 6.56 4.12; C -1.02 6.78 3.84; Ru 5.55 0.82 2.45; C 6.33 1.79 4.44; C 6.70 1.03 5.60; C 5.55 0.73 6.33; C 4.43 1.28 5.65; C 4.90 1.95 4.50; Ru 9.54 3.86 0.69; C 9.10 3.29 2.81; C 10.01 4.38 2.80; C 9.35 5.51 2.22; C 8.04 5.11 1.86; C 7.90 3.72 2.19; Ru 2.14 11.29 0.87; C 2.91 10.14 2.98; C 2.76 9.37 1.72; C 3.97 8.50 1.63; C 4.83 8.75 2.80; C 4.17 9.78 3.58"}}], "denser_layers": "The search stopped once further copies bound over 3.5 eV more weakly than a lone one on PET-MAD. Beyond 6 in the cell further copies bind over 3.5 eV more weakly than a lone one in rev-vdW-DF2, so those rows are forced packings. A real layer may saturate well before that.", "lower_structures": ["In rev-vdW-DF2, with 5 in the cell, a start in which a copy broke up ended 0.78 eV a cell lower, so that layer is at best metastable."], "whether_the_methods_agree_on_further_copies": {"margin_eV": 0.05, "on_each_member's_sign": {"agree": 7, "disagree": 0}, "on_each_pair's_order": {"agree": 19, "disagree": 1, "too_close_to_tell": 1}}, "run_times": ["a search for a fragment's layers with the learned potential PET-MAD (168 atoms): 4,597 s on 16 vCPUs (AMD EPYC).", "anneals by molecular dynamics, and relaxations with a learned potential, and not DFT, 7 runs (91 to 157 atoms): 35 to 92 s each on one shared H100.", "relaxations with a learned potential, and not DFT, 7 runs (91 to 157 atoms): 1 to 3 s each on one shared H100.", "rev-vdW-DF2 relaxation of a slab in our DFT code, 30 runs (80 to 157 atoms): 45 to 1,379 s each on 16 vCPUs (AMD EPYC).", "rev-vdW-DF2 single point on a slab in our DFT code, with a search for lower electronic states, 9 runs (80 to 157 atoms): 48 to 1,342 s each on 16 vCPUs (AMD EPYC).", "r²SCAN+rVV10 single point on a slab in our DFT code, with a search for lower electronic states, 8 runs (80 to 157 atoms): 283 to 465 s each on 16 vCPUs (AMD EPYC).", "optB88-vdW single point on a slab in our DFT code, with a search for lower electronic states, 8 runs (80 to 157 atoms): 48 to 163 s each on 16 vCPUs (AMD EPYC).", "RPBE single point on a slab in our DFT code, with a search for lower electronic states, 8 runs (80 to 157 atoms): 76 to 129 s each on 16 vCPUs (AMD EPYC)."]}